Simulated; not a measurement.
{"series": "Quadrupole couplings: oxygen vacancies in amorphous In–Ga–Zn oxide (In:Ga:Zn = 5:1:6)", "what_changes": "the site", "about": "These values are gathered from the members' own records, and the series may have further members that aren't given here. A pair of members is compared in the methods that have both. The methods disagree on it if two put it in opposite orders, each by more than any stated margin, and it's otherwise too close to tell if one is within that margin. Signs are counted likewise. A percentage is null where the mean size is within the margin. Agreement between methods doesn't show that they're right.", "quantities": [{"quantity": "the size of ¹⁷O's C_Q at the most changed O within 4 Å at charge +2, in MHz", "methods_and_checks": ["Plane-wave PAW DFT in VASP 6.6.1, with the potentials In_d, Ga_d_GW, Zn, O and H, at 450 eV, in a periodic amorphous cell of about 72 metal atoms, made self-consistent at the one k-point (¼, ¼, ¼). Each run begins with a rough one in PBEsol, which in a charged cell gives a BRMIX warning, as it starts from neutral atoms. Every run is a single point at a structure that r²SCAN relaxed in our DFT code, in a cell that a learned potential had quenched. A defect's structure is a minimum from a search about one site. It needn't be the lowest there, nor its charge the stable one. Its O are matched to the perfect film's by the least movement, which also names any vacant site, and a distance from the defect is from the nearest of that site and its H. r²SCAN and LAK are meta-GGAs, and HSE06 is a screened hybrid. A quadrupole coupling, as NMR sees it, is C_Q = eQV_zz/h, where V_zz is the largest principal value in size of the electric field gradient at the nucleus, with the atoms at rest and no spin. η is that tensor's asymmetry, from 0 to 1, and near 1 the sign of C_Q means little. Q is 2.85783 for ²H, −25.58 for ¹⁷O, 772 for ¹¹⁵In, 107 for ⁷¹Ga and 122 for ⁶⁷Zn, in mb (Pyykkö, Mol. Phys. 116, 1328, 2018), the last good to 8%. The cores are frozen, so their polarisation is left out. The atoms described are any H, any hydroxyl's O, the nearest metal to any H on metal and, where electrons are trapped, the nearby metal or pair of metals whose spheres gain most s electrons in r²SCAN. Beside an H, those must also match the metals that hold the electrons in our DFT code. If that leaves no O or no metal, the most changed one is added, which is that within 4 Å whose 1s level the defect moves most, up or down. In, Ga and Zn count as bonded to O within 2.65, 2.35 and 2.5 Å, and to H within 2.45, 2.2 and 2.25, and H to O within 1.3. Against PySCF's r²SCAN with all electrons in 11 small molecules, the gradients at In, Ga and Zn were on average 10 to 12% too small with the usual potentials, and 2 to 4% with semicore ones, which free the next s and p shells. With either they were about 4% too small at O, and 3% too large at H. In four cells of amorphous InGaZnO₄, semicore potentials raised In's by 10%, Ga's by 9% and Zn's by 4%. No value here is corrected for that. In five defects' cells with the usual potentials, a cutoff of 600 eV or four k-points moved an element's in r²SCAN by under 1% on average. No larger cell was tried, and no second code has repeated a film. Against seven measured couplings of Zn, Ga and O in crystalline oxides and hydroxides, r²SCAN's median miss was 20%, which misses our bar of 15%, LAK's 20% and HSE06's 18%. r²SCAN's were 20 to 26% too small at three Ga, 43% at the one Zn, and up to 17% too large at three O. With semicore potentials, which we tried afterwards, its median miss was 18%. We found none at In or H, or in a film."], "members": [{"member": "cell 1, site 103, O 117 (InGaZn)", "note": "Its form leaves a lasting rearrangement of the film.", "r²SCAN": 2.46, "LAK": 2.28, "HSE06": 2.65}, {"member": "cell 1, site 137, O 117 (In2Zn2)", "r²SCAN": 2.66, "LAK": 2.54, "HSE06": 2.84}, {"member": "cell 1, site 138, O 125 (In4)", "note": "Its form leaves a lasting rearrangement of the film.", "r²SCAN": 3.01, "HSE06": 3.11}, {"member": "cell 1, site 149, O 82 (InZn3)", "r²SCAN": 1.49, "LAK": 1.31, "HSE06": 1.7}, {"note": "Its form relaxes to another structure in HSE06.", "r²SCAN": 4.56, "LAK": 4.29, "HSE06": 4.78}, {"r²SCAN": 5.67, "LAK": 5.29, "HSE06": 5.99}, {"r²SCAN": 1.08, "LAK": 0.99, "HSE06": 1.14}, {"note": "Its form leaves a lasting rearrangement of the film.", "r²SCAN": 5.4, "LAK": 5.0, "HSE06": 5.63}, {"member": "cell 3, site 79, O 89 (InZn2)", "note": "Its form leaves a lasting rearrangement of the film.", "r²SCAN": 4.99, "LAK": 4.64, "HSE06": 5.2}, {"member": "cell 3, site 97, O 80 (In2Zn)", "note": "Its form leaves a lasting rearrangement of the film.", "r²SCAN": 5.41, "LAK": 5.2, "HSE06": 5.58}, {"r²SCAN": 3.17, "LAK": 3.03, "HSE06": 3.27}, {"r²SCAN": 2.03, "LAK": 2.07, "HSE06": 2.02}, {"member": "cell 4, site 151, O 108 (In2Zn)", "note": "Its form leaves a lasting rearrangement of the film.", "r²SCAN": 3.54, "LAK": 3.25, "HSE06": 3.74}, {"member": "cell 4, site 81, O 120 (InZn3)", "note": "Its form lies over another that a wider search found at its site.", "r²SCAN": 3.55, "LAK": 3.36, "HSE06": 3.76}, {"member": "cell 5, site 123, O 119 (In2Zn)", "r²SCAN": 4.41, "LAK": 4.15, "HSE06": 4.56}, {"r²SCAN": 2.2, "LAK": 2.16, "HSE06": 2.29}, {"r²SCAN": 1.78, "LAK": 1.82, "HSE06": 1.73}, {"member": "cell 5, site 76, O 94 (InGaZn2)", "r²SCAN": 3.02, "LAK": 2.86, "HSE06": 3.22}, {"member": "cell 6, site 120, O 96 (Zn4)", "r²SCAN": 2.14, "LAK": 2.02, "HSE06": 2.27}, {"member": "cell 6, site 130, O 78 (InZn3)", "note": "Its form leaves a lasting rearrangement of the film.", "r²SCAN": 2.39, "LAK": 2.26, "HSE06": 2.48}, {"note": "Its form lies over another that a wider search found at its site.", "HSE06": 1.0}, {"note": "Its form leaves a lasting rearrangement of the film.", "r²SCAN": 3.22, "LAK": 3.11, "HSE06": 3.35}, {"r²SCAN": 3.03, "LAK": 2.76, "HSE06": 3.21}, {"member": "cell 7, site 101, O 152 (InZn3)", "note": "Its form leaves a lasting rearrangement of the film.", "r²SCAN": 2.07, "LAK": 1.88, "HSE06": 2.22}, {"member": "cell 7, site 121, O 113 (In2Ga)", "r²SCAN": 5.88, "LAK": 5.49, "HSE06": 6.14}]}, {"quantity": "the size of ⁶⁷Zn's C_Q at the most changed metal within 4 Å at charge +2, in MHz", "methods_and_checks": ["Plane-wave PAW DFT in VASP 6.6.1, with the potentials In_d, Ga_d_GW, Zn, O and H, at 450 eV, in a periodic amorphous cell of about 72 metal atoms, made self-consistent at the one k-point (¼, ¼, ¼). Each run begins with a rough one in PBEsol, which in a charged cell gives a BRMIX warning, as it starts from neutral atoms. Every run is a single point at a structure that r²SCAN relaxed in our DFT code, in a cell that a learned potential had quenched. A defect's structure is a minimum from a search about one site. It needn't be the lowest there, nor its charge the stable one. Its O are matched to the perfect film's by the least movement, which also names any vacant site, and a distance from the defect is from the nearest of that site and its H. r²SCAN and LAK are meta-GGAs, and HSE06 is a screened hybrid. A quadrupole coupling, as NMR sees it, is C_Q = eQV_zz/h, where V_zz is the largest principal value in size of the electric field gradient at the nucleus, with the atoms at rest and no spin. η is that tensor's asymmetry, from 0 to 1, and near 1 the sign of C_Q means little. Q is 2.85783 for ²H, −25.58 for ¹⁷O, 772 for ¹¹⁵In, 107 for ⁷¹Ga and 122 for ⁶⁷Zn, in mb (Pyykkö, Mol. Phys. 116, 1328, 2018), the last good to 8%. The cores are frozen, so their polarisation is left out. The atoms described are any H, any hydroxyl's O, the nearest metal to any H on metal and, where electrons are trapped, the nearby metal or pair of metals whose spheres gain most s electrons in r²SCAN. Beside an H, those must also match the metals that hold the electrons in our DFT code. If that leaves no O or no metal, the most changed one is added, which is that within 4 Å whose 1s level the defect moves most, up or down. In, Ga and Zn count as bonded to O within 2.65, 2.35 and 2.5 Å, and to H within 2.45, 2.2 and 2.25, and H to O within 1.3. Against PySCF's r²SCAN with all electrons in 11 small molecules, the gradients at In, Ga and Zn were on average 10 to 12% too small with the usual potentials, and 2 to 4% with semicore ones, which free the next s and p shells. With either they were about 4% too small at O, and 3% too large at H. In four cells of amorphous InGaZnO₄, semicore potentials raised In's by 10%, Ga's by 9% and Zn's by 4%. No value here is corrected for that. In five defects' cells with the usual potentials, a cutoff of 600 eV or four k-points moved an element's in r²SCAN by under 1% on average. No larger cell was tried, and no second code has repeated a film. Against seven measured couplings of Zn, Ga and O in crystalline oxides and hydroxides, r²SCAN's median miss was 20%, which misses our bar of 15%, LAK's 20% and HSE06's 18%. r²SCAN's were 20 to 26% too small at three Ga, 43% at the one Zn, and up to 17% too large at three O. With semicore potentials, which we tried afterwards, its median miss was 18%. We found none at In or H, or in a film."], "members": [{"member": "cell 1, site 103, Zn 41 (4 O)", "note": "Its form leaves a lasting rearrangement of the film.", "r²SCAN": 33.1, "LAK": 33.8, "HSE06": 33.3}, {"member": "cell 1, site 137, Zn 70 (4 O)", "r²SCAN": 51.8, "LAK": 52.8}, {"r²SCAN": 20.5, "LAK": 21.1, "HSE06": 21.1}, {"r²SCAN": 16.6, "HSE06": 17.1}, {"member": "cell 3, site 73, Zn 52 (4 O)"}, {"member": "cell 3, site 97, Zn 55 (4 O)", "note": "Its form leaves a lasting rearrangement of the film.", "r²SCAN": 15.5, "LAK": 15.8, "HSE06": 16.2}, {"member": "cell 4, site 81, Zn 62 (3 O)", "note": "Its form lies over another that a wider search found at its site.", "r²SCAN": 47.6, "LAK": 48.4, "HSE06": 48.4}, {"member": "cell 5, site 156, Zn 45 (3 O)", "r²SCAN": 50.9, "LAK": 51.4, "HSE06": 52.1}, {"member": "cell 5, site 76, Zn 54 (3 O)", "r²SCAN": 54.0, "LAK": 54.7, "HSE06": 55.2}, {"member": "cell 6, site 120, Zn 37 (3 O)", "r²SCAN": 57.4, "LAK": 58.4, "HSE06": 58.2}, {"member": "cell 6, site 130, Zn 68 (4 O)", "note": "Its form leaves a lasting rearrangement of the film.", "r²SCAN": 35.3, "HSE06": 36.2}, {"member": "cell 6, site 82, Zn 40 (3 O)", "note": "Its form leaves a lasting rearrangement of the film.", "r²SCAN": 56.9, "LAK": 57.8, "HSE06": 57.5}]}, {"quantity": "the size of ¹¹⁵In's C_Q at a metal with a share of the trapped electrons at charge 0, in MHz", "methods_and_checks": ["Plane-wave PAW DFT in VASP 6.6.1, with the potentials In_d, Ga_d_GW, Zn, O and H, at 450 eV, in a periodic amorphous cell of about 72 metal atoms, made self-consistent at the one k-point (¼, ¼, ¼). Each run begins with a rough one in PBEsol, which in a charged cell gives a BRMIX warning, as it starts from neutral atoms. Every run is a single point at a structure that r²SCAN relaxed in our DFT code, in a cell that a learned potential had quenched. A defect's structure is a minimum from a search about one site. It needn't be the lowest there, nor its charge the stable one. Its O are matched to the perfect film's by the least movement, which also names any vacant site, and a distance from the defect is from the nearest of that site and its H. r²SCAN and LAK are meta-GGAs, and HSE06 is a screened hybrid. A quadrupole coupling, as NMR sees it, is C_Q = eQV_zz/h, where V_zz is the largest principal value in size of the electric field gradient at the nucleus, with the atoms at rest and no spin. η is that tensor's asymmetry, from 0 to 1, and near 1 the sign of C_Q means little. Q is 2.85783 for ²H, −25.58 for ¹⁷O, 772 for ¹¹⁵In, 107 for ⁷¹Ga and 122 for ⁶⁷Zn, in mb (Pyykkö, Mol. Phys. 116, 1328, 2018), the last good to 8%. The cores are frozen, so their polarisation is left out. The atoms described are any H, any hydroxyl's O, the nearest metal to any H on metal and, where electrons are trapped, the nearby metal or pair of metals whose spheres gain most s electrons in r²SCAN. Beside an H, those must also match the metals that hold the electrons in our DFT code. If that leaves no O or no metal, the most changed one is added, which is that within 4 Å whose 1s level the defect moves most, up or down. In, Ga and Zn count as bonded to O within 2.65, 2.35 and 2.5 Å, and to H within 2.45, 2.2 and 2.25, and H to O within 1.3. Against PySCF's r²SCAN with all electrons in 11 small molecules, the gradients at In, Ga and Zn were on average 10 to 12% too small with the usual potentials, and 2 to 4% with semicore ones, which free the next s and p shells. With either they were about 4% too small at O, and 3% too large at H. In four cells of amorphous InGaZnO₄, semicore potentials raised In's by 10%, Ga's by 9% and Zn's by 4%. No value here is corrected for that. In five defects' cells with the usual potentials, a cutoff of 600 eV or four k-points moved an element's in r²SCAN by under 1% on average. No larger cell was tried, and no second code has repeated a film. Against seven measured couplings of Zn, Ga and O in crystalline oxides and hydroxides, r²SCAN's median miss was 20%, which misses our bar of 15%, LAK's 20% and HSE06's 18%. r²SCAN's were 20 to 26% too small at three Ga, 43% at the one Zn, and up to 17% too large at three O. With semicore potentials, which we tried afterwards, its median miss was 18%. We found none at In or H, or in a film."], "members": [{"member": "cell 1, site 137, In 18 (4 O)", "note": "Its form is shallow in r²SCAN, and may ionise in a larger cell.", "r²SCAN": 170.0}, {"member": "cell 1, site 149, In 25 (4 O)", "note": "Its form is shallow in r²SCAN, and may ionise in a larger cell.", "r²SCAN": 214.0, "LAK": 194.0, "HSE06": 211.0}, {"note": "Its form leaves a lasting rearrangement of the film."}, {"member": "cell 3, site 79, In 8 (3 O)"}, {"member": "cell 3, site 97, In 15 (3 O)"}, {"member": "cell 4, site 151, In 29 (3 O)", "note": "Its form leaves a lasting rearrangement of the film.", "r²SCAN": 246.0, "LAK": 260.0, "HSE06": 268.0}, {"member": "cell 4, site 81, In 1 (3 O)"}, {"r²SCAN": 85.0, "LAK": 89.0, "HSE06": 93.0}, {"member": "cell 6, site 120, In 4 (4 O)", "r²SCAN": 260.0, "LAK": 272.0, "HSE06": 284.0}, {"member": "cell 6, site 130, In 15 (3 O)", "note": "Its form leaves a lasting rearrangement of the film.", "r²SCAN": 308.0, "LAK": 321.0, "HSE06": 326.0}, {"note": "Its form leaves a lasting rearrangement of the film.", "r²SCAN": 188.0, "LAK": 191.0, "HSE06": 200.0}, {"note": "Its form leaves a lasting rearrangement of the film.", "LAK": 239.0, "HSE06": 239.0}, {"member": "cell 6, site 82, In 26 (3 O)", "LAK": 313.0, "HSE06": 326.0}, {"r²SCAN": 239.0, "LAK": 248.0, "HSE06": 259.0}, {"member": "cell 7, site 101, In 19 (5 O)", "r²SCAN": 129.0, "LAK": 132.0, "HSE06": 136.0}, {"member": "cell 7, site 101, In 27 (3 O)", "r²SCAN": 377.0, "LAK": 394.0, "HSE06": 403.0}, {"member": "cell 7, site 121, In 9 (3 O)", "note": "Its form is shallow in r²SCAN, and may ionise in a larger cell.", "r²SCAN": 241.0, "LAK": 246.0, "HSE06": 256.0}]}, {"quantity": "the size of ¹⁷O's C_Q at the most changed O within 4 Å at charge 0, in MHz", "methods_and_checks": ["Plane-wave PAW DFT in VASP 6.6.1, with the potentials In_d, Ga_d_GW, Zn, O and H, at 450 eV, in a periodic amorphous cell of about 72 metal atoms, made self-consistent at the one k-point (¼, ¼, ¼). Each run begins with a rough one in PBEsol, which in a charged cell gives a BRMIX warning, as it starts from neutral atoms. Every run is a single point at a structure that r²SCAN relaxed in our DFT code, in a cell that a learned potential had quenched. A defect's structure is a minimum from a search about one site. It needn't be the lowest there, nor its charge the stable one. Its O are matched to the perfect film's by the least movement, which also names any vacant site, and a distance from the defect is from the nearest of that site and its H. r²SCAN and LAK are meta-GGAs, and HSE06 is a screened hybrid. A quadrupole coupling, as NMR sees it, is C_Q = eQV_zz/h, where V_zz is the largest principal value in size of the electric field gradient at the nucleus, with the atoms at rest and no spin. η is that tensor's asymmetry, from 0 to 1, and near 1 the sign of C_Q means little. Q is 2.85783 for ²H, −25.58 for ¹⁷O, 772 for ¹¹⁵In, 107 for ⁷¹Ga and 122 for ⁶⁷Zn, in mb (Pyykkö, Mol. Phys. 116, 1328, 2018), the last good to 8%. The cores are frozen, so their polarisation is left out. The atoms described are any H, any hydroxyl's O, the nearest metal to any H on metal and, where electrons are trapped, the nearby metal or pair of metals whose spheres gain most s electrons in r²SCAN. Beside an H, those must also match the metals that hold the electrons in our DFT code. If that leaves no O or no metal, the most changed one is added, which is that within 4 Å whose 1s level the defect moves most, up or down. In, Ga and Zn count as bonded to O within 2.65, 2.35 and 2.5 Å, and to H within 2.45, 2.2 and 2.25, and H to O within 1.3. Against PySCF's r²SCAN with all electrons in 11 small molecules, the gradients at In, Ga and Zn were on average 10 to 12% too small with the usual potentials, and 2 to 4% with semicore ones, which free the next s and p shells. With either they were about 4% too small at O, and 3% too large at H. In four cells of amorphous InGaZnO₄, semicore potentials raised In's by 10%, Ga's by 9% and Zn's by 4%. No value here is corrected for that. In five defects' cells with the usual potentials, a cutoff of 600 eV or four k-points moved an element's in r²SCAN by under 1% on average. No larger cell was tried, and no second code has repeated a film. Against seven measured couplings of Zn, Ga and O in crystalline oxides and hydroxides, r²SCAN's median miss was 20%, which misses our bar of 15%, LAK's 20% and HSE06's 18%. r²SCAN's were 20 to 26% too small at three Ga, 43% at the one Zn, and up to 17% too large at three O. With semicore potentials, which we tried afterwards, its median miss was 18%. We found none at In or H, or in a film."], "members": [{"member": "cell 1, site 137, O 97 (InZn3)", "note": "Its form is shallow in r²SCAN, and may ionise in a larger cell.", "r²SCAN": 2.51, "LAK": 2.45, "HSE06": 2.53}, {"member": "cell 1, site 138, O 156 (GaZn3)", "r²SCAN": 2.15, "LAK": 2.1, "HSE06": 2.18}, {"member": "cell 1, site 149, O 82 (InZn3)", "note": "Its form is shallow in r²SCAN, and may ionise in a larger cell.", "r²SCAN": 2.15, "LAK": 2.05, "HSE06": 2.4}, {"r²SCAN": 1.0, "LAK": 0.92, "HSE06": 1.02}, {"r²SCAN": 3.38, "LAK": 3.3, "HSE06": 3.54}, {"r²SCAN": 1.92, "LAK": 1.77, "HSE06": 2.07}, {"note": "Its form leaves a lasting rearrangement of the film.", "r²SCAN": 5.57, "LAK": 5.19, "HSE06": 5.81}, {"r²SCAN": 2.28, "LAK": 2.21, "HSE06": 2.44}, {"member": "cell 3, site 73, O 126 (In2Zn)", "note": "Its form is shallow in r²SCAN, and may ionise in a larger cell.", "r²SCAN": 4.0, "LAK": 3.67, "HSE06": 4.23}, {"member": "cell 3, site 79, O 158 (InZn3)", "r²SCAN": 5.17, "LAK": 4.78, "HSE06": 5.31}, {"member": "cell 3, site 97, O 123 (In4)", "r²SCAN": 3.16, "LAK": 2.98, "HSE06": 3.33}, {"r²SCAN": 3.76, "LAK": 3.54, "HSE06": 3.92}, {"r²SCAN": 2.41, "LAK": 2.29, "HSE06": 2.5}, {"note": "Its form leaves a lasting rearrangement of the film.", "r²SCAN": 3.91, "LAK": 3.59, "HSE06": 4.2}, {"member": "cell 4, site 81, O 146 (In2Zn2)", "r²SCAN": 1.8, "LAK": 1.66, "HSE06": 1.99}, {"r²SCAN": 2.4, "LAK": 2.26, "HSE06": 2.55}, {"member": "cell 5, site 156, O 108 (In3)", "r²SCAN": 4.16, "LAK": 3.76, "HSE06": 4.45}, {"member": "cell 5, site 76, O 79 (InZn3)", "r²SCAN": 1.57, "LAK": 1.5, "HSE06": 1.53}, {"member": "cell 6, site 120, O 96 (Zn4)", "r²SCAN": 2.16, "LAK": 2.01, "HSE06": 2.25}, {"member": "cell 6, site 130, O 146 (In3Zn)", "note": "Its form leaves a lasting rearrangement of the film.", "r²SCAN": 0.79, "LAK": 0.77, "HSE06": 0.73}, {"note": "Its form leaves a lasting rearrangement of the film.", "r²SCAN": 6.1, "LAK": 5.68, "HSE06": 6.37}, {"member": "cell 6, site 82, O 83 (InZn2)", "r²SCAN": 3.97, "LAK": 3.72, "HSE06": 4.15}, {"r²SCAN": 3.02, "LAK": 2.81, "HSE06": 3.18}, {"member": "cell 7, site 101, O 152 (InZn3)", "r²SCAN": 2.1, "LAK": 1.94, "HSE06": 2.21}, {"member": "cell 7, site 121, O 113 (In2GaZn)", "note": "Its form is shallow in r²SCAN, and may ionise in a larger cell.", "r²SCAN": 2.34, "LAK": 2.19, "HSE06": 2.5}]}, {"quantity": "the size of ⁶⁷Zn's C_Q at a metal with a share of the trapped electrons at charge 0, in MHz", "methods_and_checks": ["Plane-wave PAW DFT in VASP 6.6.1, with the potentials In_d, Ga_d_GW, Zn, O and H, at 450 eV, in a periodic amorphous cell of about 72 metal atoms, made self-consistent at the one k-point (¼, ¼, ¼). Each run begins with a rough one in PBEsol, which in a charged cell gives a BRMIX warning, as it starts from neutral atoms. Every run is a single point at a structure that r²SCAN relaxed in our DFT code, in a cell that a learned potential had quenched. A defect's structure is a minimum from a search about one site. It needn't be the lowest there, nor its charge the stable one. Its O are matched to the perfect film's by the least movement, which also names any vacant site, and a distance from the defect is from the nearest of that site and its H. r²SCAN and LAK are meta-GGAs, and HSE06 is a screened hybrid. A quadrupole coupling, as NMR sees it, is C_Q = eQV_zz/h, where V_zz is the largest principal value in size of the electric field gradient at the nucleus, with the atoms at rest and no spin. η is that tensor's asymmetry, from 0 to 1, and near 1 the sign of C_Q means little. Q is 2.85783 for ²H, −25.58 for ¹⁷O, 772 for ¹¹⁵In, 107 for ⁷¹Ga and 122 for ⁶⁷Zn, in mb (Pyykkö, Mol. Phys. 116, 1328, 2018), the last good to 8%. The cores are frozen, so their polarisation is left out. The atoms described are any H, any hydroxyl's O, the nearest metal to any H on metal and, where electrons are trapped, the nearby metal or pair of metals whose spheres gain most s electrons in r²SCAN. Beside an H, those must also match the metals that hold the electrons in our DFT code. If that leaves no O or no metal, the most changed one is added, which is that within 4 Å whose 1s level the defect moves most, up or down. In, Ga and Zn count as bonded to O within 2.65, 2.35 and 2.5 Å, and to H within 2.45, 2.2 and 2.25, and H to O within 1.3. Against PySCF's r²SCAN with all electrons in 11 small molecules, the gradients at In, Ga and Zn were on average 10 to 12% too small with the usual potentials, and 2 to 4% with semicore ones, which free the next s and p shells. With either they were about 4% too small at O, and 3% too large at H. In four cells of amorphous InGaZnO₄, semicore potentials raised In's by 10%, Ga's by 9% and Zn's by 4%. No value here is corrected for that. In five defects' cells with the usual potentials, a cutoff of 600 eV or four k-points moved an element's in r²SCAN by under 1% on average. No larger cell was tried, and no second code has repeated a film. Against seven measured couplings of Zn, Ga and O in crystalline oxides and hydroxides, r²SCAN's median miss was 20%, which misses our bar of 15%, LAK's 20% and HSE06's 18%. r²SCAN's were 20 to 26% too small at three Ga, 43% at the one Zn, and up to 17% too large at three O. With semicore potentials, which we tried afterwards, its median miss was 18%. We found none at In or H, or in a film."], "members": [{"member": "cell 1, site 137, Zn 70 (3 O)", "note": "Its form is shallow in r²SCAN, and may ionise in a larger cell.", "r²SCAN": 19.5, "LAK": 20.4, "HSE06": 20.6}, {"member": "cell 1, site 138, Zn 37 (3 O)", "r²SCAN": 8.5, "LAK": 8.7, "HSE06": 8.9}, {"member": "cell 4, site 81, Zn 62 (3 O)", "LAK": 17.1, "HSE06": 17.6}, {"member": "cell 5, site 156, Zn 45 (3 O)", "r²SCAN": 18.9, "LAK": 19.6}, {"member": "cell 5, site 156, Zn 71 (3 O)", "r²SCAN": 19.8, "LAK": 20.5, "HSE06": 20.6}, {"member": "cell 5, site 76, Zn 51 (3 O)", "r²SCAN": 14.1, "LAK": 14.7, "HSE06": 14.7}, {"member": "cell 5, site 76, Zn 54 (3 O)", "r²SCAN": 12.6, "LAK": 13.0, "HSE06": 13.2}, {"member": "cell 6, site 130, Zn 68 (3 O)", "note": "Its form leaves a lasting rearrangement of the film.", "r²SCAN": 6.2, "LAK": 6.6, "HSE06": 6.5}, {"LAK": 20.1, "HSE06": 20.1}]}, {"quantity": "the size of ⁷¹Ga's C_Q at a metal with a share of the trapped electrons at charge 0, in MHz", "methods_and_checks": ["Plane-wave PAW DFT in VASP 6.6.1, with the potentials In_d, Ga_d_GW, Zn, O and H, at 450 eV, in a periodic amorphous cell of about 72 metal atoms, made self-consistent at the one k-point (¼, ¼, ¼). Each run begins with a rough one in PBEsol, which in a charged cell gives a BRMIX warning, as it starts from neutral atoms. Every run is a single point at a structure that r²SCAN relaxed in our DFT code, in a cell that a learned potential had quenched. A defect's structure is a minimum from a search about one site. It needn't be the lowest there, nor its charge the stable one. Its O are matched to the perfect film's by the least movement, which also names any vacant site, and a distance from the defect is from the nearest of that site and its H. r²SCAN and LAK are meta-GGAs, and HSE06 is a screened hybrid. A quadrupole coupling, as NMR sees it, is C_Q = eQV_zz/h, where V_zz is the largest principal value in size of the electric field gradient at the nucleus, with the atoms at rest and no spin. η is that tensor's asymmetry, from 0 to 1, and near 1 the sign of C_Q means little. Q is 2.85783 for ²H, −25.58 for ¹⁷O, 772 for ¹¹⁵In, 107 for ⁷¹Ga and 122 for ⁶⁷Zn, in mb (Pyykkö, Mol. Phys. 116, 1328, 2018), the last good to 8%. The cores are frozen, so their polarisation is left out. The atoms described are any H, any hydroxyl's O, the nearest metal to any H on metal and, where electrons are trapped, the nearby metal or pair of metals whose spheres gain most s electrons in r²SCAN. Beside an H, those must also match the metals that hold the electrons in our DFT code. If that leaves no O or no metal, the most changed one is added, which is that within 4 Å whose 1s level the defect moves most, up or down. In, Ga and Zn count as bonded to O within 2.65, 2.35 and 2.5 Å, and to H within 2.45, 2.2 and 2.25, and H to O within 1.3. Against PySCF's r²SCAN with all electrons in 11 small molecules, the gradients at In, Ga and Zn were on average 10 to 12% too small with the usual potentials, and 2 to 4% with semicore ones, which free the next s and p shells. With either they were about 4% too small at O, and 3% too large at H. In four cells of amorphous InGaZnO₄, semicore potentials raised In's by 10%, Ga's by 9% and Zn's by 4%. No value here is corrected for that. In five defects' cells with the usual potentials, a cutoff of 600 eV or four k-points moved an element's in r²SCAN by under 1% on average. No larger cell was tried, and no second code has repeated a film. Against seven measured couplings of Zn, Ga and O in crystalline oxides and hydroxides, r²SCAN's median miss was 20%, which misses our bar of 15%, LAK's 20% and HSE06's 18%. r²SCAN's were 20 to 26% too small at three Ga, 43% at the one Zn, and up to 17% too large at three O. With semicore potentials, which we tried afterwards, its median miss was 18%. We found none at In or H, or in a film."], "members": [{"member": "cell 1, site 138, Ga 30 (3 O)", "r²SCAN": 21.9, "LAK": 23.1}, {"r²SCAN": 13.5, "LAK": 14.1, "HSE06": 14.2}, {"member": "cell 3, site 73, Ga 33 (3 O)", "note": "Its form is shallow in r²SCAN, and may ionise in a larger cell.", "r²SCAN": 15.6, "HSE06": 17.3}, {"r²SCAN": 14.5, "LAK": 15.4}, {"r²SCAN": 10.2, "LAK": 9.6, "HSE06": 10.4}, {"member": "cell 4, site 151, Ga 30 (3 O)", "note": "Its form leaves a lasting rearrangement of the film.", "LAK": 12.5, "HSE06": 12.2}]}, {"quantity": "the size of ¹¹⁵In's C_Q at the most changed metal within 4 Å at charge +2, in MHz", "methods_and_checks": ["Plane-wave PAW DFT in VASP 6.6.1, with the potentials In_d, Ga_d_GW, Zn, O and H, at 450 eV, in a periodic amorphous cell of about 72 metal atoms, made self-consistent at the one k-point (¼, ¼, ¼). Each run begins with a rough one in PBEsol, which in a charged cell gives a BRMIX warning, as it starts from neutral atoms. Every run is a single point at a structure that r²SCAN relaxed in our DFT code, in a cell that a learned potential had quenched. A defect's structure is a minimum from a search about one site. It needn't be the lowest there, nor its charge the stable one. Its O are matched to the perfect film's by the least movement, which also names any vacant site, and a distance from the defect is from the nearest of that site and its H. r²SCAN and LAK are meta-GGAs, and HSE06 is a screened hybrid. A quadrupole coupling, as NMR sees it, is C_Q = eQV_zz/h, where V_zz is the largest principal value in size of the electric field gradient at the nucleus, with the atoms at rest and no spin. η is that tensor's asymmetry, from 0 to 1, and near 1 the sign of C_Q means little. Q is 2.85783 for ²H, −25.58 for ¹⁷O, 772 for ¹¹⁵In, 107 for ⁷¹Ga and 122 for ⁶⁷Zn, in mb (Pyykkö, Mol. Phys. 116, 1328, 2018), the last good to 8%. The cores are frozen, so their polarisation is left out. The atoms described are any H, any hydroxyl's O, the nearest metal to any H on metal and, where electrons are trapped, the nearby metal or pair of metals whose spheres gain most s electrons in r²SCAN. Beside an H, those must also match the metals that hold the electrons in our DFT code. If that leaves no O or no metal, the most changed one is added, which is that within 4 Å whose 1s level the defect moves most, up or down. In, Ga and Zn count as bonded to O within 2.65, 2.35 and 2.5 Å, and to H within 2.45, 2.2 and 2.25, and H to O within 1.3. Against PySCF's r²SCAN with all electrons in 11 small molecules, the gradients at In, Ga and Zn were on average 10 to 12% too small with the usual potentials, and 2 to 4% with semicore ones, which free the next s and p shells. With either they were about 4% too small at O, and 3% too large at H. In four cells of amorphous InGaZnO₄, semicore potentials raised In's by 10%, Ga's by 9% and Zn's by 4%. No value here is corrected for that. In five defects' cells with the usual potentials, a cutoff of 600 eV or four k-points moved an element's in r²SCAN by under 1% on average. No larger cell was tried, and no second code has repeated a film. Against seven measured couplings of Zn, Ga and O in crystalline oxides and hydroxides, r²SCAN's median miss was 20%, which misses our bar of 15%, LAK's 20% and HSE06's 18%. r²SCAN's were 20 to 26% too small at three Ga, 43% at the one Zn, and up to 17% too large at three O. With semicore potentials, which we tried afterwards, its median miss was 18%. We found none at In or H, or in a film."], "members": [{"member": "cell 1, site 138, In 7 (6 O)", "note": "Its form leaves a lasting rearrangement of the film.", "r²SCAN": 247.0, "LAK": 246.0, "HSE06": 262.0}, {"member": "cell 1, site 149, In 26 (4 O)", "LAK": 305.0, "HSE06": 334.0}, {"note": "Its form relaxes to another structure in HSE06.", "r²SCAN": 243.0, "HSE06": 259.0}, {"note": "Its form leaves a lasting rearrangement of the film.", "r²SCAN": 306.0, "LAK": 301.0, "HSE06": 324.0}, {"member": "cell 3, site 79, In 14 (4 O)", "note": "Its form leaves a lasting rearrangement of the film.", "r²SCAN": 246.0, "LAK": 243.0, "HSE06": 260.0}, {"r²SCAN": 172.0, "LAK": 171.0, "HSE06": 184.0}, {"r²SCAN": 589.0, "LAK": 583.0, "HSE06": 626.0}, {"member": "cell 4, site 151, In 29 (4 O)", "note": "Its form leaves a lasting rearrangement of the film.", "r²SCAN": 492.0, "LAK": 482.0, "HSE06": 524.0}, {"member": "cell 5, site 123, In 12 (4 O)", "r²SCAN": 286.0, "LAK": 283.0}, {"HSE06": 78.0}, {"note": "Its form lies over another that a wider search found at its site."}, {"r²SCAN": 242.0, "LAK": 239.0, "HSE06": 255.0}, {"member": "cell 7, site 101, In 27 (5 O)", "note": "Its form leaves a lasting rearrangement of the film.", "r²SCAN": 253.0, "LAK": 250.0, "HSE06": 265.0}, {"member": "cell 7, site 121, In 9 (4 O)", "r²SCAN": 347.0, "LAK": 342.0, "HSE06": 370.0}]}]}